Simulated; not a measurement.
{"formula": "ZnCr2O7", "space_group": "P2_1", "property": "Pockels effect", "method": {"name": "r²SCAN perturbation theory for χ⁽²⁾, the Raman tensors, the Born charges and the vibrations at Γ, in a clamped cell at 0 K and at low optical frequency", "program": "The DFT code, with our own scripts for combining those by Veithen, Gonze and Ghosez's formula", "known_error": "The error of these figures isn't known, since our tests against measurement counted no such run."}, "notes": ["r²SCAN can make the gap of an oxide of Zn far too narrow and the electrons' response too large, as in our tests it made ZnO's d₃₃ three times what Zu et al. (arXiv:2304.14532) measured.", "The remaining notes are on the crystal's structure and ground state.", "In a chromate or an alkali metal's vanadate, the gap in r²SCAN can be too wide, as four were by 15 to 23% in our tests."], "caution": "Some of these results are doubtful; see the notes after them.", "structure": {"cell": {"a": 6.344, "b": 8.039, "c": 6.43, "beta": 102.32}, "sites": [["Zn", "2a", -0.0373, 0, 0.3505], ["Cr", "2a", 0.0721, 0.9154, 0.8497], ["Cr", "2a", 0.4414, 0.9986, 0.2565], ["O", "2a", 0.0547, 0.7337, 0.7392], ["O", "2a", 0.0014, 0.0565, 0.668], ["O", "2a", 0.0742, 0.4267, -0.0243], ["O", "2a", 0.2636, 0.9302, 0.3863], ["O", "2a", 0.3234, 0.4094, 0.6625], ["O", "2a", 0.3353, 0.9484, 0.9877], ["O", "2a", 0.4612, 0.1923, 0.2747]], "relaxed_in": "r²SCAN", "starting_structure": "a calculated one from the Alexandria database"}, "values": {"largest_r_pm_per_V": null, "largest_n3r_pm_per_V": null, "largest_n3r_over_the_permittivity_along_the_field_pm_per_V": null}, "ground_state": {"method": "r²SCAN", "program": "dft", "energy_above_hull_meV_per_atom": 49, "magnetic_order": "none"}, "notes_on_the_results": {"notes": ["This run failed a check, so its figures are only in these notes, as calculated, and aren't given as values. The polar vibrations' springs are so weak, above all that of the one at 35 cm⁻¹, that an error of 0.06 eV/Å² in the force constants could change the result by more than a quarter. That vibration's kinetic energy is 72% O, 15% Zn and 12% Cr.", "The electrons' response keeps r²SCAN's own gap, which is about 2.5 eV on its k-mesh, though a mesh can miss the band edges. The cell is clamped, as above its acoustic resonances, so the part that a piezoelectric strain adds is left out.", "r in pm/V, with its electrons' and its ions' parts in brackets, and x along a, y along b and z normal to both: r₄₃ = +2.19 (−0.17, +2.36), r₆₃ = −1.51 (+0.11, −1.61), r₃₂ = +1.32 (−0.15, +1.47), r₁₂ = +0.98 (+0.18, +0.80), r₅₂ = −0.68 (+0.08, −0.76), r₂₂ = +0.41 (+1.38, −0.97), and the other independent entries are smaller.", "The largest coefficient for any polarisation of the light and direction of the field is 2.91 pm/V, for light polarised at θ = 52° from z and φ = 123° from x, and a field at θ = 25° from z and φ = 85° from x. The clamped permittivity along that field is 8.09.", "Of that coefficient, taken as positive, the electrons give +0.05 pm/V and the ions +2.86. The ions' largest part comes from the vibration at 35 cm⁻¹ (+1.09 pm/V, with its kinetic energy 72% on O, 15% on Zn and 12% on Cr). With the force constants stiffer by an assumed error of 0.06 eV/Å², the largest r would be about 2.40 pm/V. With them as much softer, it could change far more.", "The electrons' refractive index n at low frequency is 1.730 for light polarised along b; 1.808 at θ = 49° from z and φ = 180° from x; 1.931 at θ = 41° from z and φ = 0° from x (x lies along a, and z is normal to a and b). A field E changes the refractive index n by −n³rE/2.", "The product n³r reaches 16.4 pm/V, for about the same light and field as r.", "The ratio of n³r to the clamped permittivity along the field reaches 2.51 pm/V, for light polarised at θ = 41° from z and φ = 141° from x, and a field at θ = 68° from z and φ = 89° from x. There n is 1.800, the clamped permittivity is 5.17, and r is 2.23 pm/V, of which the electrons give +0.07 pm/V and the ions +2.16. The ions' largest part comes from the vibration at 988 cm⁻¹ (−0.65 pm/V, with its kinetic energy 85% on O and 15% on Cr). With the force constants stiffer by an assumed error of 0.06 eV/Å², the r in the largest n³r over the permittivity would be about 1.97 pm/V. With them as much softer, it could change far more.", "The remaining notes are on the crystal's structure and ground state.", "The crystal's relaxation moved far from the starting structure."]}, "run_times": {"this_property": ["r²SCAN DFPT Raman tensors and χ⁽²⁾ with their ground state (20 atoms, 48 k-points, further k-points of its own for the field's response): 2.8 min on 16 vCPUs (Intel Xeon).", "r²SCAN DFPT Γ-point phonons, permittivity and Born charges with their ground state (20 atoms, 60 k-points, further k-points of its own for the field's response): 1.9 min on 16 vCPUs (Intel Xeon).", "Together these used 75 vCPU-minutes."]}}